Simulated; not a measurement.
{"formula": "CsCaI2Cl", "space_group": "P4/mmm", "property": "refractive index and optical absorption", "method": {"name": "r²SCAN+rVV10 by independent particles, moved to HSE06's gap, without excitons, local fields, phonons or spin–orbit coupling", "program": "dft", "known_error": "In our tests on 54 crystals with direct gaps over 1.2 eV, it missed the refractive index measured below the gap by 3% on average, while Abbe numbers were about a quarter too high, and absorption near the edge was often only half the measured."}, "notes": ["If p, d or f levels of I form a band edge, spin–orbit coupling mixes them, which can shrink the spread between polarisations.", "The onsets rest on HSE06's gap, which is too narrow in such halides, and leave out excitons, which lower a real edge and so take back part of that error. In our tests on five, that gap lay from 1.5 eV under the measured edge of absorption to 0.3 above it.", "The remaining notes are on the crystal's structure and ground state.", "The gap of a halide in r²SCAN+rVV10 is typically 25 to 35% too narrow, by our tests.", "With spin–orbit coupling a gap in r²SCAN+rVV10 is usually too narrow, so it needn't be nearer the real one than the gap without."], "caution": "Some of these results are doubtful; see the notes after them.", "values": {"refractive_index_at_long_wavelengths": 1.79, "electronic_permittivity": 3.21, "refractive_index_at_589_nm": 1.83, "refractive_index_at_589_nm_by_polarisation": {"across c": 1.85, "along c": 1.79}, "birefringence_at_long_wavelengths": 0.045, "birefringence_at_589_nm": 0.053, "abbe_number": 29, "onset_of_direct_absorption_at_1_per_μm_eV": 5.29, "onset_above_band_gap_eV": 0.31, "onset_of_direct_absorption_at_10_per_μm_eV": 5.72, "direct_absorption_at_589_nm_per_μm": 0, "efficiency_of_an_ideal_solar_cell_0.5_μm_thick_by_direct_absorption_percent": 0.0}, "structure": {"cell": {"a": 6.184, "c": 5.299}, "sites": [["Cs", "1a", 0, 0, 0], ["Ca", "1d", 0.5, 0.5, 0.5], ["I", "2e", 0, 0.5, 0.5], ["Cl", "1c", 0.5, 0.5, 0]], "relaxed_in": "r²SCAN+rVV10", "starting_structure": "a calculated one, made by putting other elements into a structure from the Materials Project or the Crystallography Open Database and relaxing it with the learned potential PET-OMat"}, "ground_state": {"method": "r²SCAN+rVV10", "program": "dft", "energy_above_hull_meV_per_atom": 28, "magnetic_order": "none"}, "notes_on_the_results": {"notes": ["Every transition is moved up by 0.68 eV, which makes the least direct gap 5.28 eV, as in HSE06. The band gap in HSE06 is 4.99 eV, and without phonons nothing is absorbed between the two.", "The transition across r²SCAN+rVV10's least direct gap, at Γ, is allowed: its Kane energy 2|p|²/m is 3.52 eV, as a mean over polarisations (5.3 across c and 0.00 along c). That is summed over the 2 transitions within about 0.03 eV of the lowest.", "Some polarisation reaches 1 per μm at 5.28 eV, and at 5.87 eV all of them do, a spread of 0.59 eV. By axis, it is first reached at 5.28 eV across c and 5.87 eV along c.", "Up to 12 eV, the mean ε₂, smoothed by 0.1 eV, has peaks of 5.3 at 6.8 eV and 5.1 at 8.3 eV.", "Spin–orbit coupling, which is left out, narrows the least direct gap by 0.35 eV, and may move the onsets by as much.", "The remaining notes are on the crystal's structure and ground state.", "The crystal's relaxation began in space group I4/mcm with 10 atoms in the primitive cell, and ended within 0.03 Å of the higher symmetry of space group P4/mmm."]}, "run_times": {"this_property": ["HSE06 single point with band energies (5 atoms, 36 k-points, bands at 3 k-points): 8 s on 16 vCPUs (AMD EPYC).", "r²SCAN+rVV10 single point with independent-particle optics (5 atoms, 96 k-points, 48-point k-mesh for the optics, 70 bands, k·p interpolation between the k-points): 44 s on 4 vCPUs (Intel Xeon).", "r²SCAN+rVV10 single point with independent-particle optics (5 atoms, 96 k-points, 1 k-point for the optics, 24 empty bands): 22 s on 4 vCPUs (Intel Xeon).", "Together these used 6.5 vCPU-minutes."]}}